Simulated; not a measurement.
{"formula": "Y3Ag4Si4", "space_group": "Immm", "property": "optical response and colour of a metal", "method": {"name": "r²SCAN", "program": "dft", "known_error": "In our tests on 21 metals, its reflectance near 633 nm missed the measured one by 4 percentage points in the median, but by 19 to 28 in copper, TiN and AuAl₂, and in an earlier test by 38 in VN."}, "notes": ["The spectrum is that of independent particles, without local fields or spin–orbit coupling. The free electrons' damping isn't calculated, but taken as 0.1 eV. The transitions between bands are smeared by 0.1 eV, and their lifetimes, which would smooth peaks and dips, are left out.", "A reflectance is a flat surface's at normal incidence, and the colour is that of its mirror reflection in daylight. They and ε are means over polarisations. The film is free-standing and has that mean ε, and the sunlight is AM1.5G. The sphere is far smaller than the wavelength, and a value for a range is a mean over photon energy.", "r²SCAN puts the filled d bands of Ag too high, so any transitions from them begin too low, in a true metal by some tenths of an eV.", "The lowest plasmon is taken as the first energy at which ε₁ rises through zero with an ε₂ under 2, or under 5 if that zero is sharp. The strongest peak of energy loss can lie far higher. Over 8 eV ε₁ often grazes zero, so the plasmon can be many eV wide, and another zero could have counted. Its energy hasn't been tested against measurement."], "structure": {"cell": {"a": 4.271, "b": 6.986, "c": 14.18}, "sites": [["Y", "2a", 0, 0, 0], ["Y", "4j", 0.5, 0, 0.3737], ["Ag", "8l", 0, 0.3026, 0.3312], ["Si", "4h", 0, 0.175, 0.5], ["Si", "4i", 0, 0, 0.2159]], "relaxed_in": "r²SCAN", "starting_structure": "a calculated one, made by putting other elements into a structure from the Materials Project or the Crystallography Open Database and relaxing it with the learned potential PET-OMat"}, "values": {"unscreened_plasma_energy_of_free_electrons_eV": 2.95, "least_unscreened_plasma_energy_over_polarisations_eV": 2.08, "polarisation_of_plasmon_and_onset": "along a", "lowest_plasmon_eV": 14.46, "interband_onset_eV": null, "reflectance_percent": {"450 nm": 48, "550 nm": 47, "633 nm": 48, "650 nm": 49}, "permittivity_at_633_nm": {"ε1": 7.9, "ε2": 19}, "interband_ε2": {"0.5 eV": 36, "0.75 eV": 18, "1 eV": 15, "1.25 eV": 15, "1.5 eV": 15, "2 eV": 18, "3 eV": 17, "5 eV": 8.0}, "colour_CIELAB": {"L*": 74, "a*": 1, "b*": -1, "C*": 1}, "sunlight_absorbed_by_an_opaque_piece_percent": 51, "daylight_through_a_10_nm_film_percent": 24, "width_of_hyperbolic_range_eV": 0.0, "absorption_of_a_small_sphere_in_water_um2_per_um3": {"400 to 700 nm": 12, "700 to 1350 nm": 5.5}, "mean_interband_ε2_from_800_to_2500_nm": 18}, "ground_state": {"method": "r²SCAN", "program": "dft", "energy_above_hull_meV_per_atom": 4, "magnetic_order": "none"}, "notes_on_the_results": {"notes": ["The free electrons' plasma energy is 2.95 eV (3.8 along a, 2.7 along b and 2.1 along c). The plasmon is given for light polarised along a, where the crystal conducts best. That polarisation's ε₁ first rises through zero at 1.09 eV, but with an ε₂ of 11 that is too damped to count as a plasmon. The lowest zero that is sharp, or has little loss, is the plasmon at 14.46 eV.", "Up to 8 eV, the mean ε₂ of the transitions between bands has a local peak of 20 at 1.9 eV. For light polarised along a, the ε₂ of the transitions between bands is already over 1 at 0.3 eV, the lowest energy that is looked at, so no onset is given. A clear window, in which it stays under 1 just above the plasmon, is looked for only where the plasmon lies under 5 eV.", "The absorption of a small sphere of it in water has no strong, clear peak between 0.5 and 5 eV, but rises to 64 μm² per μm³ by 5 eV. The sphere's plasmon needs ε₁ near −3.5 and a small ε₂.", "From 0.33 eV to 1.09 eV, ε₁ is negative for one polarisation and positive for another, and that is the widest of several such stretches. But to count as hyperbolic it has to be larger in size than ε₂ in both, and no such range is 0.05 eV wide. Within that stretch it comes nearest at 0.87 eV, where ε is −10 + 16i along a, 3.8 + 18i along b and 12 + 19i along c."]}, "run_times": {"this_property": ["r²SCAN single point with independent-particle optics (11 atoms, 320 k-points, 160-point k-mesh for the optics, 140 bands, k·p interpolation between the k-points): 1.8 min on 4 vCPUs (AMD EPYC)."]}}